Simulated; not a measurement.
{"title": "The resistivity that dilute Te adds to Mo", "method": "Plane-wave PAW DFT in our DFT code, at 570 eV with a Fermi–Dirac smearing of 0.1 eV. In a small cell of 64 sites, r²SCAN relaxed each defect from one or more shaken starts with no symmetry, and the lowest end was searched for lower electronic and magnetic states in each functional but LAK, which is run without spin, and only where r²SCAN finds no moment. A moment that gains under 0.01 eV is dropped. That form, and up to two within 0.2 eV of it, were then relaxed with their symmetry held in a large cell of 216 sites at the crystal's own lattice, which chose between them. The resistivity is that of a lone defect in the infinite metal, to all orders in the large cell's self-consistent potential (on 4×4×4 k-points), and is averaged over its equivalent sites and orientations. One at.% is one defect for each 100 of the crystal's atoms. PBEsol, RPBE and LAK take the same structure, scaled to their own volume of the crystal. It's the cold, dilute limit, with no phonons, clusters or Kondo effect, and with no spin–orbit coupling unless that is named.", "our tests": "In our r²SCAN tests on about ten symmetric defects in six good metals, a denser mesh or a smearing of 0.04 eV changed the resistivity by at most 2%, and a cell of half the size by at most 4% (or 5% for one very weak scatterer). On 28 impurities' places, about twice as many fresh starts of the same kinds found nothing lower by more than about 0.01 eV, but other kinds of start often did. The functionals' spread is no bound on the error. Where H, B, C, N, O, F, P, S, Cl or Ar stands for a host atom, it was also searched from farther off that site. That found a lower form or pair at about one site in five, as their records say. Other guests had that search only in a few roomy hosts. About 600 of the searched sites also had a wider search in VASP, which led to a still lower form or pair at about 4% of them, so some of the rest probably have one too.", "lab check": "This method passed its lab check on elemental metals. The main method differed from the measured residual resistivities of 67 solutes and vacancies, in 12 elemental metals, by 30% on average, where our limit for passing is 35%. The 6 vacancies were off by a factor of 1.6 on average (5 too high), and the 12 solutes in cobalt by a factor of 1.6 on average (11 too low). The worst was a magnetic solute, too low by a factor of 4.9 in r²SCAN, but within a quarter in three other functionals. The main method differed from 6 less certain values, among them Ru's only two, by a factor of 2.3 on average. We found no measurement for Rh, Ir or a compound.", "host": {"formula": "Mo", "structure": "bcc", "space group": "Im-3m (229)", "a, b and c in r²SCAN, Å": [3.151, 3.151, 3.151]}, "defects": [{"defect": "Te on the Mo site", "the added resistivity in the dilute limit, in µΩ·cm per at.%, as a mean over directions": {"r²SCAN": 6.73, "PBEsol": 6.29, "RPBE": 6.66, "LAK": 7.47}, "the methods' range, as % of their mean": 17, "that resistivity from the small cell, in r²SCAN": {"relaxed": 6.59, "with the host's atoms left on their sites": 6.51}, "the relaxed defect, in r²SCAN": {"nearest atoms' distances from it, Å (and those of their sites in the perfect crystal)": ["8 Mo at 2.79 (2.73)", "6 Mo at 3.17 (3.15)"], "largest move of a host atom, Å": 0.06, "swelling of the crystal at a fixed number of sites, Å³, from the stress": 4.0, "Bader charge, e": -0.68}, "search": {"starts": 1}}], "series": ["The resistivity of Te in place of an atom in conductors for wiring", "The resistivity of foreign atoms on the Mo site of Mo"], "structures, in r²SCAN": {"crystal": {"primitive vectors, Å": [[-1.5755, 1.5755, 1.5755], [1.5755, -1.5755, 1.5755], [1.5755, 1.5755, -1.5755]], "atoms, Å": ["Mo 0 0 0"], "supercell, in primitive vectors": [[6, 0, 0], [0, 6, 0], [0, 0, 6]]}, "Te on the Mo site": {"place in the crystal, Å": [0.0, 0.0, 0.0], "nearest atoms, from there": ["Te 0 0 0", "Mo 1.609 1.609 -1.609", "Mo -1.609 -1.609 1.609", "Mo 1.609 -1.609 1.609", "Mo -1.609 1.609 -1.609", "Mo -1.609 1.609 1.609", "Mo 1.609 1.609 1.609", "Mo 1.609 -1.609 -1.609", "Mo -1.609 -1.609 -1.609", "Mo 3.17 0 0", "Mo -3.17 0 0", "Mo 0 3.17 0", "Mo 0 0 3.17", "Mo 0 -3.17 0", "Mo 0 0 -3.17", "Mo 0 -3.162 3.162", "Mo 0 3.162 -3.162", "Mo -3.162 0 3.162", "Mo 3.162 3.162 0", "Mo 3.162 0 3.162", "Mo -3.162 3.162 0", "Mo 0 3.162 3.162", "Mo 0 -3.162 -3.162", "Mo 3.162 0 -3.162", "Mo 3.162 -3.162 0", "Mo -3.162 0 -3.162", "Mo -3.162 -3.162 0"]}}, "run_times": ["r²SCAN relaxation of the perfect crystal in our DFT code (1 atoms): 5 s on 8 vCPUs (AMD EPYC).", "r²SCAN relaxations from several starts, without symmetry, in our DFT code (64 atoms): 1,394 s on 16 vCPUs (Intel Xeon Platinum 8488C).", "r²SCAN search for lower electronic states in our DFT code (64 atoms): 764 s on 16 vCPUs (Intel Xeon 6975P-C).", "PBEsol stresses of the perfect crystal, for its volume, in our DFT code (1 atoms): 10 s on 8 vCPUs (AMD EPYC).", "PBEsol search for lower electronic states in our DFT code (64 atoms): 304 s on 16 vCPUs (Intel Xeon Platinum 8488C).", "RPBE stresses of the perfect crystal, for its volume, in our DFT code (1 atoms): 6 s on 8 vCPUs (AMD EPYC).", "RPBE search for lower electronic states in our DFT code (64 atoms): 520 s on 16 vCPUs (Intel Xeon).", "r²SCAN relaxation in our DFT code (216 atoms): 257 s on 16 vCPUs (Intel Xeon).", "r²SCAN residual resistivity in our DFT code, 3 runs (64 to 216 atoms): 73 to 741 s each on 16 vCPUs (Intel Xeon, Intel Xeon 6975P-C).", "PBEsol residual resistivity in our DFT code (216 atoms): 518 s on 16 vCPUs (Intel Xeon 6975P-C).", "RPBE residual resistivity in our DFT code, in which at least one calculation stopped for want of memory: 893 s on 16 vCPUs (Intel Xeon).", "RPBE residual resistivity in our DFT code (216 atoms): 23 s on one H100.", "LAK stresses of the perfect crystal, for its volume, in our DFT code (1 atoms): 7 s on 8 vCPUs (AMD EPYC).", "LAK residual resistivity in our DFT code (216 atoms): 847 s on 16 vCPUs (Intel Xeon).", "r²SCAN single point on the perfect supercell in our DFT code, 2 runs (64 to 216 atoms): 11 to 58 s each on 16 vCPUs (AMD EPYC).", "PBEsol single point on the perfect supercell in our DFT code (216 atoms): 51 s on 16 vCPUs (AMD EPYC).", "RPBE single point on the perfect supercell in our DFT code (216 atoms): 58 s on 16 vCPUs (AMD EPYC).", "r²SCAN stresses of the perfect crystal, for its volume, in our DFT code (1 atoms): 6 s on 8 vCPUs (AMD EPYC)."]}